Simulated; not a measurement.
{"formula": "Cu2Fe3Ti(PO4)6", "space_group": "P1", "property": "relaxed structure and formation energy", "method": {"name": "r²SCAN+U (U = 3 eV on Cu, 2.5 eV on Fe and 1.4 eV on Ti)", "program": "dft", "known_error": "On oxides, oxysalts and halides of mono- and divalent Cu in our tests, each left out of the fit of its elements' energies, it missed measured formation enthalpies by 0.02 eV per atom on average. Its competing phases and elements may have used any of our builds. Put on one zero, their energies agreed within 0.13 meV per atom in nine of ten, but about one magnetic run in fifty ended in another state."}, "notes": ["A learned potential took the relaxation's first steps, and DFT finished it. No distortion of lower symmetry was looked for, except any that an order of spins or orbitals brings, so the crystal may be unstable against one.", "The hull is built from a list of measured and predicted phases of these elements, in the same method. Most of those were relaxed by a learned potential and then loosely by DFT, which in a few left the potential's cell as it was.", "The energies of the metals with a U, and of O₂, F₂ and Cl₂, each have a shift that is fitted to measured formation enthalpies.", "The states at the Fermi level are averaged over about 0.1 eV.", "A label such as Cu1 counts that element's sites, in the structure's order.", "The formation energy is relative to Cu's fitted energy, Fe's fitted energy, Ti's fitted energy, black P (measured enthalpies usually start from red P or else from white P, which lies higher) and O₂'s fitted energy.", "r²SCAN+U can choose the wrong magnetic order, or give one to a crystal that really has none.", "With a U, an order of the d orbitals can distort a crystal far more than it really does."], "caution": "Some of these results are doubtful; see the notes after them.", "structure": {"cell": {"a": 8.305, "b": 8.32, "c": 8.554, "alpha": 92.48, "beta": 117.91, "gamma": 118.28}, "sites": [["Cu", "1a", 0, 0, 0], ["Cu", "1a", 0.0031, 0.5023, 0.5077], ["Fe", "1a", 0.2921, 0.3605, 0.6546], ["Fe", "1a", 0.2925, 0.8593, 0.1547], ["Fe", "1a", 0.7163, 0.1468, 0.8601], ["Ti", "1a", 0.7084, 0.6419, 0.3572], ["P", "1a", 0.2019, 0.4582, 0.2554], ["P", "1a", 0.2127, 0.9454, 0.4713], ["P", "1a", 0.4775, 0.2436, 0.0376], ["P", "1a", 0.5212, 0.7573, 0.9711], ["P", "1a", 0.7908, 0.0578, 0.5417], ["P", "1a", 0.7965, 0.5465, 0.7548], ["O", "1a", 0.0263, 0.7438, 0.4445], ["O", "1a", 0.0415, 0.2601, 0.0953], ["O", "1a", 0.1665, 0.4471, 0.4175], ["O", "1a", 0.1727, 0.6124, 0.185], ["O", "1a", 0.179, 0.9371, 0.2765], ["O", "1a", 0.1844, 0.1081, 0.5078], ["O", "1a", 0.2981, 0.0841, 0.0594], ["O", "1a", 0.3396, 0.5984, 0.7782], ["O", "1a", 0.359, 0.3064, 0.8847], ["O", "1a", 0.406, 0.8291, 0.0185], ["O", "1a", 0.4263, 0.9797, 0.6243], ["O", "1a", 0.4365, 0.5146, 0.3278], ["O", "1a", 0.57, 0.5015, 0.6845], ["O", "1a", 0.5729, 0.0219, 0.3913], ["O", "1a", 0.5985, 0.1778, 0.9953], ["O", "1a", 0.6283, 0.6859, 0.1253], ["O", "1a", 0.6538, 0.4055, 0.232], ["O", "1a", 0.7075, 0.9168, 0.9586], ["O", "1a", 0.8095, 0.8928, 0.4832], ["O", "1a", 0.8246, 0.0597, 0.7337], ["O", "1a", 0.8254, 0.3898, 0.8178], ["O", "1a", 0.8336, 0.5621, 0.5908], ["O", "1a", 0.9667, 0.7452, 0.9172], ["O", "1a", 0.9711, 0.2578, 0.5626]], "relaxed_in": "r²SCAN+U (U = 3 eV on Cu, 2.5 eV on Fe and 1.4 eV on Ti)", "before_relaxation": {"source": "a calculated one from the Materials Project", "space_group": "R3", "cell": {"a": 8.622, "c": 20.839}, "sites": [["Cu", "3a", 0, 0, 0], ["Cu", "3a", 0, 0, 0.5002], ["Fe", "3a", 0, 0, 0.1435], ["Fe", "3a", 0, 0, 0.6439], ["Fe", "3a", 0, 0, 0.8556], ["Ti", "3a", 0, 0, 0.3557], ["P", "9b", 0.0008, 0.7066, 0.7494], ["P", "9b", 0.0385, 0.3717, 0.9157], ["O", "9b", 0.0023, 0.8042, 0.8104], ["O", "9b", 0.0064, 0.1918, 0.3091], ["O", "9b", 0.0164, 0.8355, 0.4216], ["O", "9b", 0.0225, 0.1848, 0.9245], ["O", "9b", 0.1388, 0.4675, 0.8551], ["O", "9b", 0.1391, 0.6707, 0.3552], ["O", "9b", 0.168, 0.4844, 0.2431], ["O", "9b", 0.1688, 0.6835, 0.7425]]}}, "values": {"formation_energy_eV_per_atom": -2.158, "energy_above_hull_meV_per_atom": 54, "band_gap_eV": 0.0, "states_at_fermi_level_per_eV_per_atom": 0.12, "unenhanced_sommerfeld_coefficient_mJ_per_K2_per_mol_of_atoms": 0.29, "density_g_per_cm3": 3.5, "volume_Å3_per_atom": 12.01, "magnetic_order": "ferrimagnetic", "kind_of_order_is_decided_in_this_method": false, "net_moment_μB_per_formula_unit": 12.08, "dimensions_of_bonding": 3, "is_polar": true, "nearest_neighbours_Å": {"P–O": 1.5, "Ti–O": 1.86, "Fe–O": 1.88, "Cu–O": 2.01}, "neighbours": {"Cu1": "6 O at 2.01 to 2.37 Å", "Cu2": "6 O (4 at 2.03 to 2.07 and 2 at 2.34 to 2.42 Å)", "Fe1, Fe2 and Fe3": "6 O at 1.88 to 2.15 Å [FeO₆ octahedron, uneven bonds, angles 73 to 103°]", "Ti": "6 O at 1.86 to 2.08 Å [TiO₆ octahedron, uneven bonds, angles 74 to 100°]", "P1, P2, P3, P4, P5 and P6": "4 O at 1.50 to 1.57 Å", "O1 and O22": "1 P at 1.56 to 1.57 Å, 1 Cu at 2.05 to 2.07 Å and 1 Ti at 2.06 to 2.08 Å", "O2, O3, O7, O18, O23 and O24": "1 P at 1.54 to 1.56 Å, 1 Cu at 2.01 to 2.08 Å and 1 Fe at 2.06 to 2.15 Å", "O4, O6, O9, O10, O11, O13, O14, O15 and O21": "1 P at 1.50 to 1.52 Å and 1 Fe at 1.88 to 1.96 Å (P–O–Fe 149 to 154°)", "O5, O8 and O20": "1 P at 1.53 to 1.55 Å, 1 Fe at 1.96 to 1.99 Å (P–O–Fe 130 to 133°) and 1 Cu at 2.29 to 2.37 Å", "O12, O16 and O19": "1 P at 1.53 to 1.54 Å and 1 Ti at 1.86 to 1.89 Å (P–O–Ti 154 to 158°)", "O17": "1 P at 1.54 Å, 1 Ti at 1.93 Å (P–O–Ti 136°) and 1 Cu at 2.42 Å"}, "shortest_distances_of_other_pairs_Å": {"Cu–Fe": 2.95, "Cu–Ti": 2.98}, "lowest_mixture_of_other_formulas": [{"formula": "Cu3Fe4(PO4)6", "space_group": "P-1", "share_of_atoms": 0.514, "formation_energy_eV_per_atom": -2.05, "structure_is_from": "OQMD"}, {"formula": "TiP2O7", "space_group": "P2_1/c", "share_of_atoms": 0.278, "formation_energy_eV_per_atom": -2.761, "structure_is_by_analogy": true}, {"formula": "CuFeO(PO4)", "space_group": "Pnma", "share_of_atoms": 0.111, "formation_energy_eV_per_atom": -1.876, "structure_is_from": "the Materials Project"}, {"formula": "FePO4", "space_group": "P-1", "share_of_atoms": 0.083, "formation_energy_eV_per_atom": -2.197, "structure_is_from": "the Materials Project"}, {"formula": "O2", "share_of_atoms": 0.014}], "energy_above_that_mixture_meV_per_atom": 54}, "notes_on_the_results": {"notes": ["The crystal's relaxation began in space group R3 with 36 atoms in the primitive cell, and didn't keep that symmetry.", "Through its 6 O, Cu1 shares faces with 2 Fe, and corners with 6 P. Through its 6 O, Cu2 shares faces with 1 Fe and 1 Ti, and corners with 6 P. Through its 6 O, each Fe shares a face with 1 Cu, and corners with 6 P. Through its 6 O, Ti shares a face with 1 Cu, and corners with 6 P. Through its 4 O, each P shares corners with 2 Cu, 3 Fe and 1 Ti.", "The FePO₄ in the mixture lies 17 meV per atom below a measured form, which is in space group P3_121 (COD 1518115).", "No other structure of this formula was found to lie lower.", "The magnetic order is undecided, since the lowest states are too close to rank with confidence.", "Occupations of the d shells' natural orbitals, out of 1 for each spin, with U = 3 eV on Cu and 2.5 eV on Fe and 1.4 eV on Ti: Cu1, majority 1.00 × 2, 0.99 × 3 and minority 1.00 × 3, 0.97, 0.27; Cu2, majority 1.00 × 3, 0.99 × 2 and minority 1.00 × 3, 0.99, 0.26; Fe2, majority 1.00, 0.99 × 3, 0.92 and minority 0.24, 0.22, 0.13, 0.12, 0.08; Fe1, majority 1.00, 0.99 × 3, 0.96 and minority 0.23, 0.21, 0.11, 0.10, 0.08. Other sites are left out.", "The electrons with a U may settle in several states, and this is the lowest that a search found in this cell. The orbitals with a U have less symmetry than the starting structure, and the atoms were free to follow.", "Its Fermi level lies about 0.3 eV below a gap of about 1.4 eV, with 1 hole between them for every 36 atoms.", "The crystal comes out as a metal with its U, which suits insulators: a U favours moments, and an order of charges or orbitals that would open a gap can be missed."]}, "run_times": {"relaxation_and_ground_state": ["The learned potential PET-OMat, first guess at the structure, which DFT may not use (36 atoms): 14 s on 4 vCPUs (AMD EPYC).", "r²SCAN+U single point (36 atoms, 3×3×3 k-mesh, spin-polarised): 51 s on 16 vCPUs (AMD EPYC).", "r²SCAN+U search for the lowest filling of the orbitals, 3 runs (36 atoms, spin-polarised, light settings): from 65 s (8 k-points) to 28 min (9 k-points) on 4 vCPUs (AMD EPYC), summing to 34 min.", "r²SCAN+U single point, 64 runs: from 23 s (36 atoms, 3×3×3 k-mesh, spin-polarised, light settings) to 7.3 min (72 atoms, 108 k-points, spin-polarised) on 16 vCPUs (AMD EPYC), summing to 90 min.", "r²SCAN+U relaxation, 7 runs (spin-polarised): from 3.6 min (36 atoms, 5×5×5 k-mesh, 6 steps) to 9.8 min (36 atoms, 120 k-points, 18 steps) on 16 vCPUs (AMD EPYC), summing to 41 min.", "r²SCAN+U single point with band energies, 2 runs (36 atoms, 6×6×6 k-mesh, spin-polarised): 2.6 min (bands at 7 k-points) and 6.2 min (bands at 260 k-points) on 16 vCPUs (AMD EPYC).", "Together these used 40 vCPU-hours."]}}